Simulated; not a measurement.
{"material": "amorphous Ta₀.₆Ti₀.₄O₂.₃ on GaAs", "family": "amorphous insulators on silicon, germanium and other cubic channels", "design": {"channel": "GaAs", "host": "Ta", "guest": "Ti", "share": 0.4, "nitrogen": 0}, "what": "band alignment of amorphous Ta₀.₆Ti₀.₄O₂.₃ and GaAs(001), as the mean of 10 stacks", "method": "A stack is periodic, with two abrupt interfaces on GaAs(001), and has no native oxide, interlayer, hydrogen or fixed charge. Both of the channel's faces end in Ga. The insulator has just enough extra anions to take the electrons of the faces' cut bonds. The insulator was melted and quenched between the faces by the learned potential PET-MAD, with every mass set to 25 u, under restraints that keep the channel whole, its back bonds free of anions, the anions apart and the film unpolarised. Then r²SCAN relaxed it for up to about eight steps at one k-point, with the channel's inner planes held, and lined up the two sides by the potentials at their atoms. The insulator's edges are medians over 6 cells of the glass alone, which PET-MAD quenched and r²SCAN relaxed. They are from PBE0 with 1/ε∞ of exact exchange, in one snapshot of PET-MAD's zero-point and 300 K vibrations. The channel's edges are HSE06's at r²SCAN's lattice, with the valence edge raised as spin–orbit coupling raises r²SCAN's. The code is our DFT code, but for the channel's lattice and spin–orbit shift and the glass's ε∞, which are VASP's. The optical permittivity is from r²SCAN in VASP.", "check_against_measurements": {"summary": "This method failed its check, against internal photoemission from one group on 12 channels and photoemission from seven groups on silicon. Between channels, a change in the insulator's conduction edge over the channel's valence edge was 0.68 eV off (root mean square), where 0.5 was allowed and predicting no change gives 0.70. A change of insulator was 0.69 eV off for electrons, against 0.64, and 0.87 for holes, against 0.92. Without silica, both were about twice as far off as predicting no change. Against internal photoemission, the conduction edges of insulators other than silica lay 0.5 eV too low on silicon, on average, and 0.5 eV too high on germanium. Barriers for holes were 0.7 eV too high on average, and Al₂O₃'s and HfO₂'s on silicon 0.9 to 2.3 eV too high. Nine of the alloy channels weren't compared, SiGe among them. The channel's gap, which the barrier for electrons subtracts, is unchecked, as are the density, the permittivity and the bonds.", "properties": {}}, "caveats": ["The potential feels no long-range field, and it sets where the ions near the interface end up, and so the interface's dipole. Melting eight pairs again in r²SCAN moved their mean barriers by up to 0.7 eV, and the standard errors leave that out.", "A stack has a gap if r²SCAN gives it over 0.3 eV at its one k-point. The others are averaged in, and the mean is unsound if they are the majority.", "By our own rule, a cell is partly crystallised if its cations' strongest Bragg peak is over half a perfect crystal's. Glassy ones have 0.15 to 0.4 of it, and some lie between.", "The hybrid's gaps of these glasses can miss those of real films by about 2 eV either way. Silica's is 9.9 eV against a measured 8.9 (Afanas'ev and Stesmans, 2000)."], "percent_of_stacks_with_a_gap": 100.0, "channel_gap_ev": 1.231, "values": {"electron_barrier_ev": 0.857, "hole_barrier_ev": 3.214, "insulator_gap_ev": 5.302, "density_g_cm3": 5.52, "optical_permittivity": 4.055}, "standard_errors_of_sampling": {"electron_barrier_ev": 0.121, "hole_barrier_ev": 0.119, "insulator_gap_ev": 0.125, "density_g_cm3": 0.1, "optical_permittivity": 0.105}, "standard_deviation_between_stacks_ev": 0.311, "with_the_glass_edges_from": {"r2scan": {"electron_barrier_ev": 0.186, "hole_barrier_ev": 2.31}, "hse06": {"electron_barrier_ev": 0.664, "hole_barrier_ev": 2.98}, "dielectric_dependent_pbe0_at_rest": {"electron_barrier_ev": 1.046, "hole_barrier_ev": 3.355}}, "partly_crystallised_but_counted_with_the_rest": {"stacks": "0 of 10", "cells_of_the_glass": "0 of 6"}, "definitions": "The barrier for holes is the channel's valence edge less the insulator's, and that for electrons is the insulator's conduction edge less the channel's. By our own rule, the glass's valence edge passes over one filled level for every 20 anions, which in oxides usually puts it 0.2 to 0.7 eV under the highest, and with nitrogen can put it further. Its conduction edge passes over up to as many empty levels that are spread over fewer than ten atoms.", "run_times": ["r²SCAN and HSE06 on the channel's crystal in our DFT code (8 atoms): 46 s on 16 vCPUs (Intel Xeon).", "melt, quench and vibrations of the glass with PET-MAD, 6 runs (99 atoms): 1,526 to 2,087 s each on 4 vCPUs (AMD EPYC).", "r²SCAN relaxation of the glass in our DFT code, 6 runs (99 atoms): 142 to 1,364 s each on 16 vCPUs (AMD EPYC, Intel Xeon).", "levels of the glass in our DFT code, once with HSE06 and twice with dielectric-dependent PBE0, 6 runs (99 atoms): 264 to 452 s each on 16 vCPUs (AMD EPYC, Intel Xeon).", "melt and quench of the insulator on the channel with PET-MAD, 10 runs (232 atoms): 645 to 1,286 s each on 16 vCPUs (AMD EPYC, Intel Xeon).", "r²SCAN relaxation of the stack in our DFT code, 10 runs (232 atoms): 216 to 870 s each on 16 vCPUs (AMD EPYC, Intel Xeon)."]}